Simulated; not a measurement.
{"formula": "Nb3NiSi3", "space_group": "C2/m", "property": "optical response and colour of a metal", "method": {"name": "r²SCAN", "program": "dft", "known_error": "In our tests on 21 metals, its reflectance near 633 nm missed the measured one by 4 percentage points in the median, but by 19 to 28 in copper, TiN and AuAl₂, and in an earlier test by 38 in VN."}, "notes": ["The spectrum is that of independent particles, without local fields or spin–orbit coupling. The free electrons' damping isn't calculated, but taken as 0.1 eV. The transitions between bands are smeared by 0.1 eV, and their lifetimes, which would smooth peaks and dips, are left out.", "A reflectance is a flat surface's at normal incidence, and the colour is that of its mirror reflection in daylight. They and ε are means over polarisations. The film is free-standing and has that mean ε, and the sunlight is AM1.5G. The sphere is far smaller than the wavelength, and a value for a range is a mean over photon energy.", "The lowest plasmon is taken as the first energy at which ε₁ rises through zero with an ε₂ under 2, or under 5 if that zero is sharp. The strongest peak of energy loss can lie far higher. Over 8 eV ε₁ often grazes zero, so the plasmon can be many eV wide, and another zero could have counted. Its energy hasn't been tested against measurement."], "structure": {"cell": {"a": 9.554, "b": 3.642, "c": 12.456, "beta": 110.24}, "sites": [["Nb", "4i", 0.0094, 0, 0.3756], ["Nb", "4i", 0.1063, 0, 0.921], ["Nb", "4i", 0.2487, 0, 0.2259], ["Ni", "4i", 0.2679, 0, 0.6045], ["Si", "4i", 0.364, 0, 0.4581], ["Si", "4i", 0.3823, 0, 0.9242], ["Si", "4i", 0.467, 0, 0.7661]], "relaxed_in": "r²SCAN", "starting_structure": "a calculated one from the Alexandria database"}, "values": {"unscreened_plasma_energy_of_free_electrons_eV": 2.84, "least_unscreened_plasma_energy_over_polarisations_eV": 2.48, "polarisation_of_plasmon_and_onset": "in the direction in which the crystal conducts best", "lowest_plasmon_eV": 20.31, "interband_onset_eV": null, "reflectance_percent": {"450 nm": 47, "550 nm": 50, "633 nm": 52, "650 nm": 53}, "permittivity_at_633_nm": {"ε1": 3.0, "ε2": 21}, "interband_ε2": {"0.5 eV": 67, "0.75 eV": 50, "1 eV": 37, "1.25 eV": 31, "1.5 eV": 25, "2 eV": 20, "3 eV": 16, "5 eV": 11}, "colour_CIELAB": {"L*": 76, "a*": 1, "b*": 3, "C*": 3}, "sunlight_absorbed_by_an_opaque_piece_percent": 45, "daylight_through_a_10_nm_film_percent": 24, "width_of_hyperbolic_range_eV": 0.0, "absorption_of_a_small_sphere_in_water_um2_per_um3": {"400 to 700 nm": 13, "700 to 1350 nm": 5.0}, "mean_interband_ε2_from_800_to_2500_nm": 40}, "ground_state": {"method": "r²SCAN", "program": "dft", "energy_above_hull_meV_per_atom": 42, "magnetic_order": "none"}, "notes_on_the_results": {"notes": ["The free electrons' plasma energy is 2.84 eV (3.1 at 29° from a, 2.9 at 49° from c and 2.5 along b). The plasmon is given for light polarised in the direction in which the crystal conducts best. That polarisation's ε₁ first rises through zero at 1.47 eV, but with an ε₂ of 23 that is too damped to count as a plasmon. The lowest zero that is sharp, or has little loss, is the plasmon at 20.31 eV.", "For light polarised in the direction in which the crystal conducts best, the ε₂ of the transitions between bands is already over 1 at 0.3 eV, the lowest energy that is looked at, so no onset is given. A clear window, in which it stays under 1 just above the plasmon, is looked for only where the plasmon lies under 5 eV.", "At 633 nm, depending on the polarisation, the reflectance runs from 51 to 54%, a contrast of 3 points.", "The absorption of a small sphere of it in water has no strong, clear peak between 0.5 and 5 eV, but rises to 41 μm² per μm³ by 5 eV. The sphere's plasmon needs ε₁ near −3.5 and a small ε₂.", "From 6.04 eV to 7.38 eV, ε₁ is negative for one polarisation and positive for another, and that is the widest of several such stretches. But to count as hyperbolic it has to be larger in size than ε₂ in both, and no such range is 0.05 eV wide. Within that stretch it comes nearest at 6.72 eV, where ε is −1.8 + 11i along b and 2.1 + 11i along a."]}, "run_times": {"this_property": ["r²SCAN single point with independent-particle optics (14 atoms, 288 k-points, 144-point k-mesh for the optics, 173 bands, k·p interpolation between the k-points): 47 s on 16 vCPUs (AMD EPYC)."]}}